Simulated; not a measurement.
{"formula": "MgCoRhGa", "space_group": "F-43m", "property": "magnetocrystalline anisotropy and orbital moments", "method": {"name": "r²SCAN with spin–orbit coupling, in the projected form, by second variation, summed by tetrahedra", "program": "dft", "known_error": "On 20 ferromagnetic metals in our tests, given their measured structures and orders, it had the measured easy direction for 16 and the anisotropy constant within a factor of two for 10, but another order can reverse its sign. r²SCAN has no unique form for spins that can tilt. On 60 random magnets with small cells, in the DFT code but with smearing, older PAW data and coarser k-meshes, the spin–orbit part in its multicollinear form, which we trust less, differed from the projected form's by a median of 21%, and had the other sign for 6. In the projected form, second variation came within 10% of self-consistent runs for 56 of the 58 of those that had both."}, "notes": ["In the calculated order, spins are opposed in half of the Co–Co pairs at 4.24 Å and in all at 5.99 Å. The real crystal's pattern can be another.", "The anisotropy is for 0 K, and includes the dipolar energy. We haven't tested the orbital moments against measurements.", "The remaining notes are on the crystal's structure and ground state.", "r²SCAN puts the magnetic metals Cr, Fe and Co too low in energy beside many of their compounds, so one that has been made can seem unstable, most of all where that element is among its competing phases.", "r²SCAN can give a metal moments that are too large, or that the real one lacks, and can choose the wrong order."], "values": {"anisotropy_constant_MJ_per_m3": 0.3, "anisotropy_energy_meV_per_magnetic_atom": 0.1, "easy_axis": "[1 −1 1]", "direction_is_clear_of_the_k_point_error": true, "orbital_moments_μB": {"spins along [1 −1 1]": {"Co": 0.052, "Rh": 0.007, "Ga": -0.003}, "spins along [110]": {"Co": 0.052, "Rh": -0.001, "Ga": 0.001}}}, "structure": {"cell": {"a": 5.993}, "sites": [["Mg", "4a", 0, 0, 0], ["Co", "4c", 0.25, 0.25, 0.25], ["Rh", "4d", 0.75, 0.75, 0.75], ["Ga", "4b", 0.5, 0.5, 0.5]], "relaxed_in": "r²SCAN", "starting_structure": "a calculated one from the Open Quantum Materials Database"}, "ground_state": {"method": "r²SCAN", "program": "dft", "energy_above_hull_meV_per_atom": 82, "magnetic_order": "antiferromagnetic"}, "notes_on_the_results": {"notes": ["Spin–orbit coupling is added to the collinear state by second variation. In r²SCAN the spin moments within atomic spheres are Co ±1.37 μB.", "The easy axis is [1 −1 1]. Spins at right angles to it, along [110], cost 0.100 meV per magnetic atom more, so K = 0.298 MJ/m³, to within about 0.049 from the k-points and how they are summed. The order has less symmetry than the crystal, and this is for the domain whose spins are reversed by the shortest step along [101] and kept by that along [011].", "In meV per magnetic atom, the energy along [110] less that along [1 −1 1] is made of +0.073 from spin–orbit coupling in second variation with smearing, +0.033 from removing the smearing and −0.006 from the dipolar fields between the atoms (without a sample's shape). Half the change in each element's spin–orbit energy is Mg −0.001, Co +0.027, Rh +0.054, Ga −0.002. That splits what two elements cause together equally between them, and would add up to the first part if second order were exact.", "Orbital moments are means over a site's atoms, projected on orthogonalised (Löwdin) atomic orbitals, in second variation, and positive where parallel to the atom's spin.", "The dipolar part is summed over the spin density of the run without spin–orbit coupling. It leaves out each atom's field on itself, taking an atom to be all the points that lie nearest to it.", "In its projected form, r²SCAN sees the spin density only along the direction that is being tested, so a tilt of the spins away from that direction has no exchange field.", "The finest k-mesh has 3,136 points. The directions' energies are summed on it by tetrahedra, which have no smearing but converge more slowly with the k-mesh. The density, the spin and orbital moments and the elements' shares have a Gaussian smearing of 0.1 eV. The PAW data and the cutoff, of 561 eV, are the defaults of the DFT code."]}, "run_times": {"this_property": ["r²SCAN single point (8 atoms, 392 k-points, spin-polarised): 66 s on 4 vCPUs (Intel Xeon).", "NumPy and SciPy, dipolar sum over the spin density: 8 s on 4 vCPUs (Intel Xeon).", "r²SCAN single point with force-theorem magnetic anisotropy, continued from the converged state, 2 runs (8 atoms, 392 k-points, spin-polarised): 2.6 min and 11 min (3,136-point k-mesh for the non-self-consistent bands) on 4 vCPUs (Intel Xeon).", "Together these used 60 vCPU-minutes."]}}